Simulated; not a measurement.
{"formula": "Co2RuZnN", "space_group": "P4/mmm", "property": "magnetocrystalline anisotropy and orbital moments", "method": {"name": "r²SCAN with spin–orbit coupling, in the projected form, by second variation, summed by tetrahedra, without the spins' canting", "program": "dft", "known_error": "On 20 ferromagnetic metals in our tests, given their measured structures and orders, it had the measured easy direction for 16 and the anisotropy constant within a factor of two for 10, but another order can reverse its sign. r²SCAN has no unique form for spins that can tilt. On 60 random magnets with small cells, in the DFT code but with smearing, older PAW data and coarser k-meshes, the spin–orbit part in its multicollinear form, which we trust less, differed from the projected form's by a median of 21%, and had the other sign for 6."}, "notes": ["The anisotropy is for 0 K, and includes the dipolar energy. We haven't tested the orbital moments against measurements.", "The remaining notes are on the crystal's structure and ground state.", "r²SCAN can give a metal moments that are too large, or that the real one lacks, and can choose the wrong order."], "caution": "Some of these results are doubtful; see the notes after them.", "structure": {"cell": {"a": 3.743, "c": 3.96}, "sites": [["Co", "2e", 0, 0.5, 0.5], ["Ru", "1a", 0, 0, 0], ["Zn", "1c", 0.5, 0.5, 0], ["N", "1b", 0, 0, 0.5]], "relaxed_in": "r²SCAN", "starting_structure": "a calculated one from the Alexandria database"}, "values": {"anisotropy_constant_MJ_per_m3": -0.65, "anisotropy_energy_meV_per_magnetic_atom": -0.11, "easy_plane_at_right_angles_to": "c", "direction_is_clear_of_the_k_point_error": true, "orbital_moments_μB": {"spins along c": {"Co": 0.024, "N": 0.005}, "spins along a": {"Co": 0.049, "N": 0.0}}}, "ground_state": {"method": "r²SCAN", "program": "dft", "energy_above_hull_meV_per_atom": 48, "magnetic_order": "antiferromagnetic"}, "notes_on_the_results": {"notes": ["In the calculated order, spins are parallel out to 3.74 Å, and opposed in all of the Co–Co pairs at 3.96 Å and in all at 4.76 Å. The real crystal's pattern can be another.", "Spin–orbit coupling is added to the collinear state by second variation. In r²SCAN the spin moments within atomic spheres are Co ±1.30, N ±0.04 μB.", "The spins lie in the plane at right angles to c. Along c they cost 0.113 meV per magnetic atom more, so K = −0.65 MJ/m³, to within about 0.13 from the k-points and how they are summed.", "In meV per magnetic atom, the energy along a less that along c is made of −0.0325 from spin–orbit coupling in second variation with smearing, −0.0449 from removing the smearing and −0.0354 from the dipolar fields between the atoms (without a sample's shape). Half the change in each element's spin–orbit energy is Co −0.2194, Ru +0.1950, Zn −0.0034, N +0.0011. That splits what two elements cause together equally between them, and would add up to the first part if second order were exact. The shares leave out what removing the smearing adds, so they are at best a rough guide to which element causes the anisotropy.", "Orbital moments are means over a site's atoms, projected on orthogonalised (Löwdin) atomic orbitals, in second variation, and positive where parallel to the atom's spin.", "The elements' parts nearly cancel, so second variation may be far off a self-consistent result.", "The dipolar part is summed over the spin density of the run without spin–orbit coupling. It leaves out each atom's field on itself, taking an atom to be all the points that lie nearest to it. With touching spheres as the atoms, it would be −0.033 meV per magnetic atom, in place of −0.035.", "In its projected form, r²SCAN sees the spin density only along the direction that is being tested, so a tilt of the spins away from that direction has no exchange field. Symmetry lets the spins cant when they lie along some of these directions. The projected form leaves out the energy of that canting, which can exceed the whole anisotropy, and reverse its sign.", "The finest k-mesh has 11,664 points. The directions' energies are summed on it by tetrahedra, which have no smearing but converge more slowly with the k-mesh. The density, the spin and orbital moments and the elements' shares have a Gaussian smearing of 0.1 eV. The PAW data and the cutoff, of 561 eV, are the defaults of the DFT code."]}, "run_times": {"this_property": ["r²SCAN single point (10 atoms, 432 k-points, spin-polarised): 29 s on 4 vCPUs (Intel Xeon).", "NumPy and SciPy, dipolar sum over the spin density: 4 s on 4 vCPUs (Intel Xeon).", "r²SCAN single point with force-theorem magnetic anisotropy, continued from the converged state, 2 runs (10 atoms, 432 k-points, spin-polarised): 4.1 min (3,456-point k-mesh for the non-self-consistent bands) and 9.5 min (11,664-point k-mesh for the non-self-consistent bands) on 4 vCPUs (Intel Xeon).", "Together these used 56 vCPU-minutes."]}}